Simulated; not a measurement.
{"formula": "AgInSn", "space_group": "Cm", "property": "optical response and colour of a metal", "method": {"name": "r²SCAN", "program": "dft", "known_error": "In our tests on 21 metals, its reflectance near 633 nm missed the measured one by 4 percentage points in the median, but by 19 to 28 in copper, TiN and AuAl₂, and in an earlier test by 38 in VN."}, "notes": ["The spectrum is that of independent particles, without local fields or spin–orbit coupling. The free electrons' damping isn't calculated, but taken as 0.1 eV. The transitions between bands are smeared by 0.1 eV, and their lifetimes, which would smooth peaks and dips, are left out.", "A reflectance is a flat surface's at normal incidence, and the colour is that of its mirror reflection in daylight. They and ε are means over polarisations. The film is free-standing and has that mean ε, and the sunlight is AM1.5G. The sphere is far smaller than the wavelength, and a value for a range is a mean over photon energy.", "r²SCAN puts the filled d bands of Ag too high, so any transitions from them begin too low, in a true metal by some tenths of an eV.", "The lowest plasmon is taken as the first energy at which ε₁ rises through zero with an ε₂ under 2, or under 5 if that zero is sharp. The strongest peak of energy loss can lie far higher. Over 8 eV ε₁ often grazes zero, so the plasmon can be many eV wide, and another zero could have counted. Its energy hasn't been tested against measurement.", "The remaining notes are on the crystal's structure and ground state.", "r²SCAN puts grey tin, the reference for Sn, about 0.1 eV per atom too far below white tin, the metal (against the real difference in Mehl et al., arXiv:2010.07168). So a metal's formation energy can be about 0.1 eV too high for each Sn atom, as our fit to measured intermetallics also finds, with a wide scatter. That changes its energy above the hull only where elemental Sn is a competing phase."], "structure": {"cell": {"a": 9.703, "b": 4.414, "c": 7.994, "beta": 122.31}, "sites": [["Ag", "2a", 0, 0, 0], ["Ag", "2a", 0.2996, 0, 0.3663], ["In", "2a", 0.3143, 0, 0.7465], ["In", "2a", 0.7341, 0, 0.0515], ["Sn", "2a", 0.5568, 0, 0.2847], ["Sn", "2a", 0.9699, 0, 0.6209]], "relaxed_in": "r²SCAN", "starting_structure": "a calculated one from the Alexandria database"}, "values": {"unscreened_plasma_energy_of_free_electrons_eV": 5.48, "least_unscreened_plasma_energy_over_polarisations_eV": 4.27, "polarisation_of_plasmon_and_onset": "in the direction in which the crystal conducts best", "lowest_plasmon_eV": 11.62, "interband_onset_eV": null, "reflectance_percent": {"450 nm": 75, "550 nm": 75, "633 nm": 75, "650 nm": 75}, "permittivity_at_633_nm": {"ε1": -22, "ε2": 28}, "interband_ε2": {"0.5 eV": 92, "0.75 eV": 90, "1 eV": 72, "1.25 eV": 51, "1.5 eV": 43, "2 eV": 26, "3 eV": 11, "5 eV": 2.9}, "plasmonic_quality_−ε1/ε2_at_633_nm": 0.8, "colour_CIELAB": {"L*": 89, "a*": 0, "b*": 0, "C*": 0}, "sunlight_absorbed_by_an_opaque_piece_percent": 25, "daylight_through_a_10_nm_film_percent": 15, "width_of_hyperbolic_range_eV": 0.0, "absorption_of_a_small_sphere_in_water_um2_per_um3": {"400 to 700 nm": 9.2, "700 to 1350 nm": 2.5}, "mean_interband_ε2_from_800_to_2500_nm": 69}, "ground_state": {"method": "r²SCAN", "program": "dft", "energy_above_hull_meV_per_atom": 89, "magnetic_order": "none"}, "notes_on_the_results": {"notes": ["The free electrons' plasma energy is 5.48 eV (6.1 at 17° from a, 5.9 along b and 4.3 at 15° from c). The plasmon is given for light polarised in the direction in which the crystal conducts best. With the transitions between bands, the lowest plasmon lies at 11.62 eV, where that polarisation's ε₁ rises through zero and ε₂, with the free electrons' part, is 0.69.", "Up to 8 eV, the mean ε₂ of the transitions between bands has a local peak of 96 at 0.6 eV. For light polarised in the direction in which the crystal conducts best, the ε₂ of the transitions between bands is already over 1 at 0.3 eV, the lowest energy that is looked at, so no onset is given. A clear window, in which it stays under 1 just above the plasmon, is looked for only where the plasmon lies under 5 eV.", "At 633 nm, by axis, ε is −34 + 25i along a, −17 + 30i nearly perpendicular to the ab plane and −16 + 28i along b. Depending on the polarisation, the reflectance runs from 70 to 82%, a contrast of 12 points.", "The absorption of a small sphere of it in water has no strong, clear peak between 0.5 and 5 eV, but rises to 162 μm² per μm³ by 5 eV. The sphere's plasmon needs ε₁ near −3.5 and a small ε₂.", "From 0.55 eV to 1.08 eV, ε₁ is negative for one polarisation and positive for another. But to count as hyperbolic it has to be larger in size than ε₂ in both, and no such range is 0.05 eV wide. Within that stretch it comes nearest at 0.78 eV, where ε is −38 + 68i along b and 15 + 71i nearly perpendicular to the ab plane.", "The remaining notes are on the crystal's structure and ground state.", "The crystal's relaxation began in space group P1 with 6 atoms in the primitive cell, and ended within 0.03 Å of the higher symmetry of space group Cm."]}, "run_times": {"this_property": ["r²SCAN single point with independent-particle optics (6 atoms, 450 k-points, 88 bands, k·p interpolation between the k-points): 34 s on 16 vCPUs (AMD EPYC)."]}}